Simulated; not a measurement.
{"formula": "Ba3Ga2N4", "space_group": "Pnna", "property": "phonon spectrum", "method": {"name": "harmonic phonons by finite displacements in r²SCAN", "program": "The DFT code for the forces and phonopy 4.13 for the interpolation, with our own scripts for the force constants and sums", "known_error": "In our tests of r²SCAN on insulators without moments, the highest optical frequency at Γ, without any longitudinal shift, was typically 1.3% from the measured one (91 crystals) and the entropy at 298 K 1.2% (62), with nine in ten within about 6 and 4%, but one soft polar mode was 30% too low."}, "notes": ["The force constants are from frozen waves at 8 distinct wavevectors, on a superlattice that is at least 12 Å across.", "The LO–TO splitting is from Born charges and ε∞ found by perturbation theory with r²SCAN.", "The optical frequencies at Γ are without the shift of the longitudinal modes.", "The sums over the modes are given whether or not the crystal survives to each temperature, and leave out anharmonicity and thermal expansion.", "An instability between the calculated wavevectors could be missed, as could a weak one to a uniform strain.", "The Debye temperature is that of a Debye spectrum with the same mean frequency, and can lie far from the usual one, which rests on the sound waves.", "The dispersion's lines are in the reciprocal axes of the conventional cell, and run from Γ up to the wave that doubles the primitive cell. A point with * is interpolated, which is least sure for the lowest branches, and can make a real mode imaginary. At ζ = 0 the longitudinal modes have their shift for that direction. Only the lowest and the highest modes are listed, and … stands for the rest.", "Wavevectors q are in the reciprocal axes of the conventional cell.", "The remaining notes are on the crystal's structure and ground state.", "The gap in r²SCAN is typically 20 to 30% too narrow, by our tests."], "values": {"has_imaginary_modes": false, "highest_frequency_cm-1": 611, "optical_frequencies_at_gamma_cm-1": [27, 33, 46, 47, 54, 56, 57, 65, 66, 67, 68, 72, 74, 75, 78, 85, 86, 87, 92, 92, 95, 99, 103, 104, 105, 111, 115, 116, 119, 120, 124, 127, 128, 129, 134, 140, 141, 141, 145, 147, 148, 150, 153, 175, 175, 178, 181, 182, 183, 186, 187, 188, 200, 220, 224, 226, 227, 232, 233, 257, 275, 279, 279, 283, 289, 296, 311, 318, 323, 325, 326, 326, 346, 388, 390, 412, 417, 418, 420, 423, 429, 435, 447, 447, 457, 458, 458, 469, 481, 496, 510, 522, 522, 523, 536, 553, 562, 563, 564, 564, 577, 599, 605, 608, 610], "highest_longitudinal_frequency_at_gamma_cm-1": 611, "frequencies_at_zone_boundary_cm-1": {"q = (0, 1/2, 0)": [28, 28, 30, 30, 48, 48, 53, 53, 63, 63, 68, 68, 72, 72, 74, 74, 83, 83, 88, 88, 89, 89, 95, 95, 98, 98, 108, 108, 112, 112, 117, 117, 124, 124, 128, 128, 129, 129, 135, 135, 141, 141, 141, 141, 164, 164, 171, 171, 180, 180, 183, 183, 189, 189, 190, 190, 194, 194, 218, 218, 247, 247, 285, 285, 285, 285, 297, 297, 307, 307, 310, 310, 314, 314, 330, 330, 403, 403, 407, 407, 421, 421, 443, 443, 444, 444, 458, 458, 463, 463, 490, 490, 517, 517, 522, 522, 537, 537, 547, 547, 564, 564, 598, 598, 602, 602, 611, 611], "q = (0, 0, 1/2)": [28, 28, 36, 36, 44, 44, 53, 53, 61, 61, 63, 63, 71, 71, 74, 74, 79, 79, 83, 83, 84, 84, 91, 91, 94, 94, 102, 102, 104, 104, 110, 110, 122, 122, 125, 125, 135, 135, 146, 146, 148, 148, 152, 152, 169, 169, 170, 170, 181, 181, 184, 184, 186, 186, 191, 191, 226, 226, 232, 232, 250, 250, 255, 255, 282, 282, 285, 285, 306, 306, 317, 317, 325, 325, 349, 349, 389, 389, 413, 413, 421, 421, 433, 433, 435, 435, 457, 457, 461, 461, 494, 494, 496, 496, 530, 530, 547, 547, 561, 561, 563, 563, 568, 568, 602, 602, 609, 609], "q = (1/2, 0, 0)": [36, 36, 49, 49, 53, 53, 57, 57, 58, 58, 66, 66, 75, 75, 80, 80, 84, 84, 84, 84, 89, 89, 96, 96, 99, 99, 103, 103, 105, 105, 109, 109, 121, 121, 121, 121, 129, 129, 138, 138, 141, 141, 153, 153, 153, 153, 177, 177, 179, 179, 185, 185, 188, 188, 190, 190, 226, 226, 234, 234, 236, 236, 241, 241, 268, 268, 289, 289, 297, 297, 324, 324, 327, 327, 335, 335, 402, 402, 414, 414, 420, 420, 443, 443, 448, 448, 454, 454, 474, 474, 481, 481, 485, 485, 502, 502, 531, 531, 553, 553, 567, 567, 589, 589, 603, 603, 608, 608], "q = (0, 1/2, 1/2)": [37, 37, 44, 44, 52, 52, 53, 53, 63, 63, 67, 67, 72, 72, 78, 78, 79, 79, 87, 87, 89, 89, 92, 92, 94, 94, 100, 100, 103, 103, 109, 109, 119, 119, 128, 128, 132, 132, 135, 135, 147, 147, 155, 155, 165, 165, 172, 172, 176, 176, 183, 183, 187, 187, 189, 189, 191, 191, 230, 230, 260, 260, 283, 283, 287, 287, 302, 302, 306, 306, 308, 308, 314, 314, 325, 325, 402, 402, 406, 406, 423, 423, 438, 438, 446, 446, 455, 455, 462, 462, 495, 495, 514, 514, 519, 519, 539, 539, 549, 549, 564, 564, 591, 591, 602, 602, 605, 605], "q = (1/2, 0, 1/2)": [42, 42, 44, 44, 58, 58, 60, 60, 63, 63, 66, 66, 67, 67, 76, 76, 78, 78, 84, 84, 90, 90, 92, 92, 97, 97, 98, 98, 105, 105, 110, 110, 118, 118, 125, 125, 127, 127, 140, 140, 144, 144, 152, 152, 158, 158, 176, 176, 179, 179, 188, 188, 188, 188, 191, 191, 221, 221, 229, 229, 237, 237, 251, 251, 272, 272, 289, 289, 300, 300, 318, 318, 324, 324, 336, 336, 402, 402, 409, 409, 414, 414, 443, 443, 453, 453, 454, 454, 467, 467, 478, 478, 495, 495, 499, 499, 531, 531, 554, 554, 567, 567, 590, 590, 603, 603, 608, 608], "q = (1/2, 1/2, 1/2)": [50, 50, 53, 53, 58, 58, 61, 61, 63, 63, 68, 68, 73, 73, 77, 77, 79, 79, 80, 80, 87, 87, 94, 94, 100, 100, 104, 104, 109, 109, 117, 117, 121, 121, 122, 122, 129, 129, 130, 130, 147, 147, 154, 154, 165, 165, 167, 167, 181, 181, 182, 182, 186, 186, 191, 191, 194, 194, 210, 210, 261, 261, 274, 274, 286, 286, 290, 290, 305, 305, 310, 310, 315, 315, 320, 320, 402, 402, 416, 416, 432, 432, 437, 437, 446, 446, 450, 450, 465, 465, 473, 473, 504, 504, 509, 509, 537, 537, 543, 543, 573, 573, 575, 575, 606, 606, 609, 609], "q = (1/2, 1/2, 0)": [50, 50, 50, 50, 56, 56, 56, 56, 66, 66, 66, 66, 73, 73, 73, 73, 86, 86, 86, 86, 96, 96, 96, 96, 105, 105, 105, 105, 111, 111, 111, 111, 121, 121, 121, 121, 131, 131, 131, 131, 144, 144, 144, 144, 166, 166, 166, 166, 182, 182, 182, 182, 190, 190, 190, 190, 202, 202, 202, 202, 262, 262, 262, 262, 290, 290, 290, 290, 311, 311, 311, 311, 316, 316, 316, 316, 413, 413, 413, 413, 432, 432, 432, 432, 446, 446, 446, 446, 475, 475, 475, 475, 504, 504, 504, 504, 540, 540, 540, 540, 574, 574, 574, 574, 608, 608, 608, 608]}, "dispersion_cm-1": {"(ζ, 0, 0)": {"ζ = 0": [0, 0, 0, 27, 33, 47, 47, 54, 56, 57, 66, 67, 68, 68, 72, 74, 75, "…", 578, 599, 605, 608, 610], "ζ = 1/4*": [23, 30, 36, 43, 46, 49, 55, 56, 59, 60, 63, 64, 67, 71, 73, "…", 589, 603, 604, 605, 611], "ζ = 1/2": [36, 36, 49, 49, 53, 53, 57, 57, 58, 58, 66, 66, 75, 75, 81, 81, 83, 83, 84, 84, 89, 89, 96, 96, 99, 99, 103, 103, 105, 105, "…", 553, 553, 567, 567, 589, 589, 603, 603, 608, 608]}, "(0, ζ, 0)": {"ζ = 0": [0, 0, 0, 32, 33, 46, 47, 55, 56, 57, 65, 66, 68, 72, 74, 75, 77, "…", 599, 605, 608, 610, 611], "ζ = 1/4*": [15, 16, 33, 35, 40, 45, 48, 55, 57, 64, 66, 66, 70, 71, 74, "…", 600, 604, 605, 611, 611], "ζ = 1/2": [28, 28, 30, 30, 48, 48, 53, 53, 63, 63, 68, 68, 72, 72, 74, 74, 83, 83, 88, 88, 89, 89, 95, 95, 98, 98, 108, 108, 112, 112, "…", 547, 547, 564, 564, 598, 598, 602, 602, 611, 611]}, "(0, 0, ζ)": {"ζ = 0": [0, 0, 0, 27, 33, 46, 47, 54, 56, 57, 65, 66, 67, 68, 72, 74, 75, "…", 577, 600, 605, 608, 610], "ζ = 1/4*": [16, 18, 33, 36, 36, 45, 49, 52, 52, 59, 62, 66, 69, 72, 73, "…", 574, 600, 604, 608, 610], "ζ = 1/2": [28, 28, 36, 36, 44, 44, 53, 53, 61, 61, 63, 63, 71, 71, 73, 73, 79, 79, 83, 83, 84, 84, 91, 91, 94, 94, 102, 102, 104, 104, "…", 561, 561, 563, 563, 568, 568, 602, 602, 609, 609]}}, "density_of_states": {"bin_width_cm-1": 40, "percent_of_modes": [2, 14, 16, 11, 11, 3, 4, 7, 3, 1, 7, 6, 4, 5, 4, 4]}, "mean_frequency_cm-1": 257, "mean_frequency_by_element_cm-1": {"Ba": 95, "Ga": 217, "N": 399}, "debye_temperature_of_the_mean_frequency_K": 494, "widest_gap_cm-1": 33, "branch_groups": [{"branches": 76, "range_cm-1": [0, 355], "kinetic_energy_percent": {"Ba": 47, "Ga": 28, "N": 25}}, {"branches": 32, "range_cm-1": [388, 611], "kinetic_energy_percent": {"N": 92}}], "zero_point_energy_meV_per_atom": 47.8, "vibrational_free_energy_meV_per_atom": {"50 K": 47, "100 K": 44, "200 K": 27, "298 K": 2, "600 K": -115, "1000 K": -327}, "vibrational_entropy_J_per_K_mol_atoms": {"50 K": 3.7, "100 K": 10.1, "200 K": 20.7, "298 K": 28.6, "600 K": 44.5, "1000 K": 56.9}, "isochoric_heat_capacity_J_per_K_mol_atoms": {"50 K": 6.5, "100 K": 12.1, "200 K": 18.3, "298 K": 21.2, "600 K": 23.8, "1000 K": 24.5}, "isochoric_specific_heat_at_298_K_J_per_g_K": 0.314, "mean_on_site_force_constant_N_per_m": {"Ba": 90, "Ga": 245, "N": 149}, "rms_displacement_along_one_axis_at_298_K_Å": {"Ba": 0.103, "Ga": 0.08, "N": 0.102}, "rms_displacement_along_one_axis_at_0_K_Å": {"Ba": 0.04, "Ga": 0.039, "N": 0.063}, "rms_displacement_by_axis_at_298_K_Å": {"Ba": {"a": 0.1, "b": 0.109, "c": 0.101}, "Ga": {"a": 0.082, "b": 0.074, "c": 0.084}, "N": {"a": 0.11, "b": 0.088, "c": 0.108}}}, "structure": {"cell": {"a": 6.209, "b": 10.491, "c": 10.063}, "sites": [["Ba", "4c", 0.25, 0, 0.094], ["Ba", "8e", 0.1103, 0.1557, 0.413], ["Ga", "4c", 0.25, 0, 0.7701], ["Ga", "4d", 0.6638, 0.25, 0.25], ["N", "8e", 0.0217, 0.0963, 0.6716], ["N", "8e", 0.1406, 0.647, 0.6282]], "relaxed_in": "r²SCAN", "starting_structure": "a measured one from the Crystallography Open Database"}, "ground_state": {"method": "r²SCAN", "program": "dft", "energy_above_hull_meV_per_atom": 0, "magnetic_order": "none"}, "notes_on_the_results": {"notes": ["The zone's boundary is listed only where a wave doubles the cell. The softest mode there has 75% of its kinetic energy on Ba and 17% on Ga, and moves the atoms mostly along a. Ba moves furthest."]}, "run_times": {"this_property": ["r²SCAN single point, 130 runs: from 28 s (36 atoms, 64 k-points) to 2.5 min (72 atoms, 32 k-points) on 16 vCPUs, summing to 3.1 h.", "r²SCAN DFPT permittivity and Born charges with their ground state (36 atoms, 24 k-points, further k-points of its own for the field's response): 67 s on 16 vCPUs (AMD EPYC).", "phonopy, phonon spectrum and thermal properties from given force constants (36 atoms): 6 s on 4 vCPUs (AMD EPYC).", "phonopy, phonon density of states from given force constants (36 atoms): 3 s on 4 vCPUs (AMD EPYC).", "phonopy, phonon dispersion from given force constants (36 atoms): 2 s on 4 vCPUs (AMD EPYC).", "Together these used 50 vCPU-hours."]}}